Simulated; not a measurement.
{"formula": "Ag3SF", "space_group": "R3", "property": "second-order optical susceptibility", "method": {"name": "r²SCAN perturbation theory to third order, for the electrons at low frequency with the ions held", "program": "The DFT code, with our own scripts for the figures over directions", "known_error": "In our tests on CdTe, ZnGeP₂, GaAs and ZnO, whose gaps in r²SCAN are under 1.5 eV, the largest entries were 1.2, 1.2, 1.35 and 3.2 times those measured with infrared light (ZnO's by Zu et al., arXiv:2304.14532), and a smaller entry was far rougher."}, "notes": ["The response has local fields but no excitons, and keeps r²SCAN's own gap, which is about 0.8 eV on its k-mesh, though a mesh can miss the band edges.", "d is half of χ⁽²⁾, in Voigt's notation with x along a and z along c. Symmetry, and Kleinman's at low frequency, gives the entries that aren't listed, and all change sign in the inverted crystal.", "A powder's d is Kurtz and Perry's root mean square over orientations, which ignores phase matching. The largest d is a size, without its sign.", "The remaining notes are on the crystal's structure and ground state.", "r²SCAN puts Cu's and Ag's filled d levels too high, so such a compound's gap is typically 0.6 to 1.1 eV too narrow, and can close."], "caution": "The crystal's structure or ground state is in some doubt; see the notes after the results.", "values": {"powder_d_pm_per_V": 22.2, "largest_d_with_pump_and_harmonic_polarised_alike_pm_per_V": 33.7, "light_polarised_for_that_d": "at θ = 73° from z and φ = −45° from x", "d_pm_per_V": {"d22": -20.1, "d11": 19.7, "d31": -11.4, "d33": 4.1}, "refractive_indices_for_light_polarised": {"across c": 2.554, "along c": 2.536}, "miller_ratio_pm_per_V": 0.134}, "structure": {"cell": {"a": 6.124, "c": 8.911}, "sites": [["Ag", "9b", 0.0073, 0.2827, 0], ["S", "3a", 0, 0, 0.2002], ["F", "3a", 0, 0, 0.6123]], "relaxed_in": "r²SCAN", "starting_structure": "a calculated one, made by putting other elements into a structure from the Materials Project or the Crystallography Open Database and relaxing it with the learned potential PET-OMat"}, "ground_state": {"method": "r²SCAN", "program": "dft", "energy_above_hull_meV_per_atom": 27, "magnetic_order": "none"}, "notes_on_the_results": {"notes": ["Miller's ratio is the powder's d over the cube of the mean linear susceptibility. The run bounds its own numerical error at 0.02 pm/V in an entry of d.", "The remaining notes are on the crystal's structure and ground state.", "The crystal's relaxation moved far from the starting structure.", "Another structure of this formula, one from Alexandria in space group P2_1/c, lies 20 meV per atom below the crystal."]}, "run_times": {"this_property": ["r²SCAN DFPT Raman tensors and χ⁽²⁾ with their ground state (5 atoms, 5×5×5 k-mesh, 9×9×9 k-mesh for the density and further k-points of its own for the field's response): 3.6 min on 16 vCPUs (AMD EPYC)."]}}